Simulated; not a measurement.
{"formula": "Ca3Mg4Cu2", "space_group": "C2/m", "property": "Bader charges", "method": {"name": "r²SCAN, with Bader's analysis of the density", "program": "our DFT code", "known_error": "In our tests on over 100 crystals, our DFT code's and VASP's mean charges of an element differed by 0.01 e in the median, and by about 0.3 e at most, in perchlorates, where our DFT code's match a calculation with all the electrons."}, "notes": ["Sites are numbered by element in the order of the structure's list, and are given only where an element's atoms differ by 0.05 e or more.", "A Bader charge is not an oxidation state: in a salt it's usually smaller, and in an alloy it also counts how the atoms share the space.", "Our own script averages the atoms' charges, and gives any maximum of the density on a bond between two like atoms of a non-metal or metalloid to those atoms.", "Electrons between the atoms, as in an electride, count as an atom's unless the density has a maximum there."], "structure": {"cell": {"a": 16.093, "b": 3.86, "c": 7.492, "beta": 95.62}, "sites": [["Ca", "2a", 0, 0, 0], ["Ca", "4i", 0.1567, 0, 0.36], ["Mg", "4i", 0.1996, 0, 0.8552], ["Mg", "4i", 0.4424, 0, 0.3244], ["Cu", "4i", 0.3643, 0, 0.9545]], "relaxed_in": "r²SCAN", "starting_structure": "a calculated one from the Alexandria database"}, "values": {"mean_charges_e": {"Ca": 1.24, "Mg": 0.38, "Cu": -2.62}, "charges_of_unlike_sites_e": {"Mg1": 0.82, "Mg2": -0.06}, "mean_basin_volumes_Å3": {"Ca": 17.5, "Mg": 23.8, "Cu": 41.9}}, "ground_state": {"method": "r²SCAN", "program": "our DFT code", "energy_above_hull_meV_per_atom": 117, "magnetic_order": "none"}, "run_times": {"this_property": ["Our DFT code, r²SCAN single point with Bader charges (9 atoms, 450 k-points): 27 s on 16 vCPUs (Intel Xeon)."]}}